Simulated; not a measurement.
{"formula": "Ba4ZrRu3O12", "space_group": "R-3m", "property": "phonon spectrum", "method": {"name": "harmonic phonons by finite displacements in r²SCAN", "program": "The DFT code for the forces and phonopy 4.13 for the interpolation, with our own scripts for the force constants and sums", "known_error": "In our tests of r²SCAN on magnetic insulators, mostly with a U, the highest optical frequency at Γ, without any longitudinal shift, was typically 1% from the measured one and at worst 35% (17 crystals), and the entropy, which lacks the spins' part, up to 22% too low (4)."}, "notes": ["The force constants are from frozen waves at 6 distinct wavevectors, on a superlattice that is at least 11 Å across.", "Its magnetic state has less symmetry than its space group, as has any distortion that comes with it, which can split modes, and where it makes two kinds of one named point, the softer is listed.", "The LO–TO splitting is from Born charges and ε∞ found by perturbation theory with PBEsol+U, on the crystal as relaxed in PBEsol+U, with a U of 3.5 eV on Ru, so the longitudinal modes and the highest frequency are less sure than the rest.", "The sums over the modes are given whether or not the crystal survives to each temperature, and leave out anharmonicity, thermal expansion and the spins' part.", "An instability between the calculated wavevectors could be missed, as could a weak one to a uniform strain.", "The Debye temperature is that of a Debye spectrum with the same mean frequency, and can lie far from the usual one, which rests on the sound waves.", "The dispersion's lines are in the reciprocal axes of the conventional cell, and run from Γ up to the wave that doubles the primitive cell. A point with * is interpolated, which is least sure for the lowest branches, and can make a real mode imaginary. At ζ = 0 the longitudinal modes have their shift for that direction. The moments make some equivalent directions unlike. Each line is only one of those, and its indices don't say which.", "Wavevectors q are in the reciprocal axes of the conventional cell.", "The remaining notes are on the crystal's structure and ground state.", "r²SCAN can choose the wrong magnetic order, or give one to a crystal that really has none."], "caution": "The crystal's structure or ground state is in some doubt; see the notes after the results.", "structure": {"cell": {"a": 5.809, "c": 28.891}, "sites": [["Ba", "6c", 0, 0, 0.129], ["Ba", "6c", 0, 0, 0.2865], ["Zr", "3a", 0, 0, 0], ["Ru", "3b", 0, 0, 0.5], ["Ru", "6c", 0, 0, 0.4127], ["O", "18h", 0.1553, 0.8447, 0.4556], ["O", "18h", 0.1633, 0.8367, 0.6256]], "relaxed_in": "r²SCAN", "starting_structure": "a calculated one from the Materials Project"}, "values": {"has_imaginary_modes": false, "highest_frequency_cm-1": 802, "optical_frequencies_at_gamma_cm-1": [69, 81, 81, 81, 81, 81, 92, 96, 101, 101, 104, 123, 123, 124, 124, 134, 135, 192, 194, 213, 222, 229, 244, 248, 249, 256, 269, 269, 282, 299, 300, 310, 311, 339, 341, 348, 358, 359, 380, 415, 416, 430, 430, 433, 454, 500, 523, 523, 529, 532, 568, 569, 592, 592, 628, 632, 800], "frequencies_at_zone_boundary_cm-1": {"q = (0, 0, 3/2)": [36, 36, 54, 54, 68, 74, 85, 90, 90, 94, 99, 99, 110, 110, 124, 125, 132, 135, 136, 140, 152, 157, 208, 209, 255, 255, 260, 261, 262, 270, 296, 297, 300, 318, 318, 318, 333, 337, 362, 362, 370, 384, 416, 416, 430, 431, 434, 450, 513, 513, 546, 546, 573, 573, 585, 586, 604, 625, 678, 800], "q = (1/2, 0, 1/2)": [60, 65, 73, 74, 78, 85, 92, 93, 96, 98, 98, 109, 119, 122, 124, 141, 145, 150, 169, 189, 194, 205, 216, 227, 230, 232, 252, 260, 262, 283, 289, 301, 305, 321, 329, 330, 330, 331, 349, 356, 384, 385, 416, 420, 428, 433, 435, 446, 501, 516, 544, 545, 550, 568, 578, 586, 606, 623, 674, 781], "q = (0, 1/2, 1)": [61, 64, 74, 76, 79, 83, 92, 94, 95, 95, 100, 102, 119, 127, 128, 131, 141, 169, 181, 182, 201, 201, 202, 210, 211, 252, 265, 265, 267, 269, 291, 295, 304, 311, 323, 324, 334, 337, 348, 348, 361, 386, 415, 421, 422, 429, 441, 446, 498, 520, 533, 544, 548, 566, 586, 591, 600, 623, 676, 781]}, "dispersion_cm-1": {"(ζ, 0, 0)": {"ζ = 0": [0, 0, 0, 69, 81, 81, 81, 81, 83, 92, 96, 101, 101, 104, 123, 124, 124, 133, 134, 146, 192, 194, 213, 222, 229, 244, 249, 256, 257, 269, 282, 283, 300, 310, 311, 333, 340, 346, 349, 358, 359, 380, 415, 417, 430, 430, 433, 454, 500, 523, 523, 531, 567, 568, 592, 592, 628, 632, 671, 800], "ζ = 3/4*": [53, 54, 63, 73, 76, 83, 92, 92, 93, 97, 101, 102, 113, 115, 122, 131, 138, 145, 151, 153, 177, 198, 206, 207, 241, 248, 258, 265, 274, 284, 285, 293, 300, 313, 324, 331, 333, 336, 352, 357, 377, 380, 415, 421, 423, 430, 438, 449, 515, 516, 543, 544, 552, 570, 572, 583, 621, 624, 675, 794], "ζ = 3/2": [61, 64, 74, 76, 79, 83, 92, 94, 95, 95, 100, 102, 119, 127, 128, 131, 141, 169, 181, 182, 201, 201, 202, 210, 211, 252, 265, 265, 267, 269, 291, 295, 304, 311, 323, 324, 334, 337, 348, 348, 361, 386, 415, 421, 422, 429, 441, 446, 498, 520, 533, 544, 548, 566, 586, 591, 600, 623, 676, 781]}, "(ζ, ζ, 0)": {"ζ = 0": [0, 0, 0, 69, 81, 81, 81, 81, 83, 92, 96, 101, 101, 104, 123, 124, 124, 133, 134, 146, 192, 194, 213, 222, 229, 244, 249, 256, 258, 269, 282, 283, 299, 310, 311, 333, 339, 347, 349, 358, 359, 380, 416, 417, 430, 430, 433, 454, 501, 523, 523, 530, 566, 569, 592, 592, 628, 632, 671, 800], "ζ = 1/3*": [60, 64, 71, 76, 77, 90, 90, 93, 95, 96, 107, 107, 113, 126, 137, 147, 163, 165, 177, 184, 190, 198, 202, 220, 226, 233, 262, 267, 274, 282, 294, 299, 316, 321, 322, 323, 325, 331, 351, 358, 368, 379, 418, 421, 421, 436, 438, 442, 498, 533, 537, 544, 549, 558, 566, 607, 607, 610, 677, 778], "ζ = 1/2": [61, 64, 74, 76, 79, 83, 92, 94, 95, 95, 100, 102, 119, 127, 128, 131, 141, 169, 181, 182, 201, 201, 202, 210, 211, 252, 265, 265, 267, 269, 291, 295, 304, 311, 323, 324, 334, 337, 348, 348, 361, 386, 415, 421, 422, 429, 441, 446, 498, 520, 533, 544, 548, 566, 586, 591, 600, 623, 676, 781]}, "(0, 0, ζ)": {"ζ = 0": [0, 0, 0, 79, 81, 81, 81, 81, 81, 92, 101, 101, 103, 104, 123, 123, 124, 124, 134, 135, 192, 194, 213, 222, 236, 244, 248, 249, 269, 269, 282, 299, 300, 310, 311, 338, 339, 341, 351, 358, 359, 380, 415, 416, 430, 430, 442, 454, 523, 523, 529, 532, 568, 569, 584, 592, 592, 632, 671, 800], "ζ = 3/4*": [17, 18, 48, 69, 69, 78, 81, 89, 89, 92, 99, 100, 108, 115, 115, 117, 126, 127, 133, 133, 185, 194, 201, 202, 244, 250, 251, 267, 267, 275, 278, 296, 297, 314, 315, 333, 336, 339, 360, 360, 361, 383, 416, 416, 430, 431, 439, 453, 516, 517, 539, 540, 570, 570, 590, 590, 591, 630, 673, 800], "ζ = 3/2": [36, 36, 54, 54, 68, 74, 85, 90, 90, 94, 99, 99, 110, 110, 124, 125, 132, 135, 136, 140, 152, 157, 208, 209, 255, 255, 260, 261, 262, 270, 296, 297, 300, 318, 318, 318, 333, 337, 362, 362, 370, 384, 416, 416, 430, 431, 434, 450, 513, 513, 546, 546, 573, 573, 585, 586, 604, 625, 678, 800]}}, "density_of_states": {"bin_width_cm-1": 50, "percent_of_modes": [1, 17, 12, 7, 6, 11, 11, 6, 10, 1, 6, 6, 3, 2, 0, 2, 0]}, "mean_frequency_cm-1": 302, "mean_frequency_by_element_cm-1": {"Ba": 92, "Zr": 225, "Ru": 263, "O": 388}, "debye_temperature_of_the_mean_frequency_K": 579, "widest_gap_cm-1": 92, "branch_groups": [{"branches": 42, "range_cm-1": [0, 387], "kinetic_energy_percent": {"O": 47, "Ba": 29, "Ru": 17}}, {"branches": 6, "range_cm-1": [415, 454], "kinetic_energy_percent": {"O": 87, "Ru": 13}}, {"branches": 10, "range_cm-1": [491, 632], "kinetic_energy_percent": {"O": 91}}, {"branches": 1, "range_cm-1": [665, 678], "kinetic_energy_percent": {"O": 97}}, {"branches": 1, "range_cm-1": [770, 802], "kinetic_energy_percent": {"O": 97}}], "zero_point_energy_meV_per_atom": 56.1, "vibrational_free_energy_meV_per_atom": {"50 K": 56, "100 K": 53, "200 K": 41, "298 K": 20, "600 K": -81, "1000 K": -271}, "vibrational_entropy_J_per_K_mol_atoms": {"50 K": 2.3, "100 K": 7.1, "200 K": 16.4, "298 K": 23.8, "600 K": 39.4, "1000 K": 51.7}, "isochoric_heat_capacity_J_per_K_mol_atoms": {"50 K": 4.5, "100 K": 9.9, "200 K": 16.9, "298 K": 20.3, "600 K": 23.6, "1000 K": 24.4}, "isochoric_specific_heat_at_298_K_J_per_g_K": 0.358, "mean_on_site_force_constant_N_per_m": {"Ba": 78, "Zr": 309, "Ru": 534, "O": 168}, "rms_displacement_along_one_axis_at_298_K_Å": {"Ba": 0.093, "Zr": 0.063, "Ru": 0.062, "O": 0.092}, "rms_displacement_along_one_axis_at_0_K_Å": {"Ba": 0.038, "Zr": 0.032, "Ru": 0.03, "O": 0.059}, "rms_displacement_by_axis_at_298_K_Å": {"Ba": {"c": 0.102, "perpendicular to c": 0.088}, "Zr": {"c": 0.06, "perpendicular to c": 0.065}, "Ru": {"c": 0.057, "perpendicular to c": 0.065}, "O": {"c": 0.091, "perpendicular to c": 0.093}}}, "ground_state": {"method": "r²SCAN", "program": "dft", "energy_above_hull_meV_per_atom": 0, "magnetic_order": "antiferromagnetic", "kind_of_order_is_decided_in_this_method": false}, "notes_on_the_results": {"notes": ["The optical frequencies at Γ are without the shift of the longitudinal modes, which takes none above the highest.", "The zone's boundary is listed only where a wave doubles the cell. The softest mode there has 41% of its kinetic energy on Ba, 23% on O, 22% on Ru and 14% on Zr, and moves the atoms mostly perpendicular to c.", "The forces are those of its calculated antiferromagnetic order at 0 K.", "The remaining notes are on the crystal's structure and ground state.", "The magnetic order is undecided, since the states that were compared may fill their orbitals differently.", "Without a U, the gap in r²SCAN of a compound with moments on an open d shell can be several times too narrow.", "The ground state leaves out spin–orbit coupling, which is strong on Ru, and can change or remove the moments, and with them the order and any gap."]}, "run_times": {"this_property": ["r²SCAN single point, 163 runs (spin-polarised): from 84 s (40 atoms, 96 k-points) to 20 min (80 atoms, 48 k-points) on 16 vCPUs (AMD EPYC), summing to 17 h.", "PBEsol+U single point, 2 runs (40 atoms, 16 k-points, spin-polarised): 37 to 46 s each on 4 vCPUs (AMD EPYC).", "PBEsol+U single point, 2 runs (40 atoms, spin-polarised): 64 s (80 k-points) and 1.7 min (96 k-points) on 16 vCPUs (AMD EPYC).", "PBEsol+U search for the lowest filling of the orbitals (40 atoms, 9 k-points, spin-polarised, light settings): 8.8 min on 4 vCPUs (AMD EPYC).", "PBEsol+U relaxation, 2 runs (40 atoms, 32 k-points, spin-polarised): 62 s (4 steps) and 3.0 min (12 steps) on 16 vCPUs (AMD EPYC).", "PBEsol+U single point with band energies, 3 runs (40 atoms, 80 k-points, spin-polarised): from 43 s (bands at 45 k-points) to 1.8 min (bands at 27 k-points) on 16 vCPUs, summing to 4.0 min.", "PBEsol+U DFPT permittivity and Born charges with their ground state (40 atoms, 80 k-points, 96-point k-mesh for the field's response in a reduced basis, spin-polarised): 24 min on 32 vCPUs (AMD EPYC).", "phonopy, phonon spectrum and thermal properties from given force constants (20 atoms): 8 s on 4 vCPUs (AMD EPYC).", "phonopy, phonon density of states from given force constants (20 atoms): 5 s on 4 vCPUs (AMD EPYC).", "phonopy, phonon dispersion from given force constants (20 atoms): 2 s on 4 vCPUs (AMD EPYC).", "Together these used 285 vCPU-hours."]}}